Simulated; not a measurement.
{"formula": "Sr(N3)2", "space_group": "Fddd", "property": "relaxed structure and ground state", "method": {"name": "LDA", "program": "dft", "in_general": "The crystal is relaxed with density functional theory in a plane-wave PAW code, using LDA, the local density approximation, with spin. DFT starts from a learned potential's guess (PET-MAD or PET-OMat) where that lies near the starting structure, and from the starting structure too where the guess goes far. A few collinear magnetic orders are tried wherever a moment survives, and the relaxation keeps the starting symmetry unless such an order lowers it. All this is at 0 K, for perfectly ordered crystals, without zero-point energy, spin–orbit coupling, a Hubbard U or long-range dispersion forces.", "caveats": ["Its PAW files were made for PBE, and in tests two programs' LDA formation energies typically differed by 0.01 eV per atom, and by 0.02 in oxides."]}, "structure": {"origin_choice": 2, "cell": {"a": 6.007, "b": 11.369, "c": 11.301}, "sites": [["Sr", "8a", 0.125, 0.125, 0.125], ["N", "16g", 0.125, 0.125, 0.5005], ["N", "32h", 0.021, 0.3071, 0.998]], "relaxed_in": "LDA", "starting_structure": "a measured one from the Crystallography Open Database", "before_relaxation": {"space_group": "Fddd", "origin_choice": 2, "cell": {"a": 6.12, "b": 11.546, "c": 11.826}, "sites": [["Sr", "8a", 0.125, 0.125, 0.125], ["N", "16g", 0.125, 0.125, 0.4996], ["N", "32h", 0.0222, 0.3099, 0.9991]]}}, "values": {"volume_Å3_per_atom": 13.78, "density_g_per_cm3": 2.96, "formation_energy_eV_per_atom": -0.477, "band_gap_eV": 3.58, "least_direct_gap_eV": 3.69, "magnetic_order": "none"}, "measured": ["Measured at an unlisted temperature: a = 6.120 Å, b = 11.546 Å and c = 11.826 Å (Reckeweg and Simon, Zeitschrift für Naturforschung B 58, 1097, 2003; COD 7222771). The relaxed volume is 7.6% smaller. In the measured cell, the relaxed fractional coordinates put every atom within 0.04 Å of its measured place."], "notes_on_the_results": {"notes": ["Relaxed Sr(N₃)₂: space group Fddd, 14 atoms in the primitive cell, 13.78 Å³ per atom, 2.96 g/cm³", "Neighbours: Sr has 8 N (4 at 2.60 and 4 at 2.65 Å) [SrN₈ square antiprism; 4 more N at 3.32 Å]. N1 has 2 N at 1.17 Å (178° apart). N2 has 1 N at 1.17 Å and 2 Sr at 2.60 and 2.65 Å.", "Formation energy: −0.477 eV per atom, from fcc Sr (space group Fm-3m) and N₂ molecules.", "Magnetism: no moments survive from a start with parallel spins.", "Band gap (LDA): 3.58 eV, indirect, from the zone-boundary point k = (0.5, 0.5, 0.5) to Γ. The least direct gap is 3.69 eV, at Γ. Here k is in the reciprocal axes of the conventional cell."]}, "run_times": {"this_calculation": ["LDA single point, 2 runs (14 atoms): 7 s (6×6×6 k-mesh) and 9 s (45 k-points, spin-polarised) on 4 vCPUs (AMD EPYC).", "LDA relaxation (14 atoms, 45 k-points, 8 steps): 28 s on 4 vCPUs (AMD EPYC).", "LDA single point with band energies, 2 runs (14 atoms, 45 k-points): 6 s (bands at 57 k-points) and 10 s (bands at 12 k-points) on 4 vCPUs (AMD EPYC).", "Together these used 4.0 vCPU-minutes."]}}